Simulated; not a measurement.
{"formula": "MgBe2Te3", "space_group": "Cc", "property": "point defect", "of": {"defect": "I on Te's site", "site": ["Te", "4a", 0.3554, 0.3986, 0.0976]}, "method": {"name": "r²SCAN+rVV10 supercell at one k-point, searched from several starting structures in PBEsol, corrected for its size, and set against HSE06's band edges", "program": "VASP 6.6.1, with our DFT code for the band edges and the permittivity, and pydefect 0.10.1 for the correction"}, "notes": ["Charges from +1 to −1 were calculated, in a supercell of 48 atoms whose images lie 11.0 Å apart. There, at one mean-value k-point, away from Γ, VASP relaxed 14 defect structures with PBEsol, and then, with r²SCAN+rVV10, the best at each charge that the defect held. A relaxation stops, often at its first step in the second functional, once it is predicted to gain under 4 meV more in the first or 8 meV in the second, and that gain is counted. One that runs out of steps may have up to 50 meV left. The size correction (after Kumagai and Oba) uses a static permittivity of 8.2 to 8.3 by axis. Of three sites it is on the one that is lowest at a charge of +1, by 0.08 and 0.10 eV in PBEsol. Its other charges were started only there, and on another site its levels may differ.", "The remaining notes are on the crystal's structure and ground state.", "The gap in r²SCAN+rVV10 is typically 20 to 30% too narrow, by our tests.", "With spin–orbit coupling a gap in r²SCAN+rVV10 is usually too narrow, so it needn't be nearer the real one than the gap without."], "caution": "Some of these results are doubtful; see the notes after them.", "values": {"host_band_gap_eV": 2.76, "stable_charges": [1, 0, -1], "transition_levels": [{"charges": "+1/0", "above_valence_band_eV": 2.33, "below_conduction_band_eV": 0.43}, {"charges": "0/-1", "above_valence_band_eV": 2.46, "below_conduction_band_eV": 0.3}], "formation_energy_with_fermi_level_at_valence_band_top_eV": {"+1": -0.28, "0": 2.06, "-1": 4.51}, "formation_energy_with_fermi_level_in_mid_gap_eV": 1.1, "growth_for_these_energies": {"favours_the_defect": "most", "chemical_potentials_from_elements_at_0_K_eV": {"I": -1.27, "Te": -0.92}, "in_equilibrium_with": ["the phases into which the crystal would decompose, in its place", "elemental Be", "solid BeTe from the Materials Project", "solid MgTe from the Materials Project", "solid MgI₂ from the Materials Project"]}, "unpaired_electrons": {"+1": 0, "0": 1, "-1": 0}, "capture_of_a_carrier": {"charge_before": 0, "captures": "hole", "zero_phonon_line_eV": 2.33, "relaxation_energy_eV": 0.83, "mean_phonon_energy_meV": 29, "huang_rhys_factor": 28.3, "classical_barrier_to_nonradiative_capture_eV": 0.67, "emission_peak_if_radiative_eV": 1.5, "emission_width_at_300_K_eV": 0.51}}, "structure": {"cell": {"a": 7.219, "b": 12.614, "c": 7.152, "beta": 108.58}, "sites": [["Mg", "4a", 0, 0.0862, 0], ["Be", "4a", 0.0011, 0.4165, 0.9937], ["Be", "4a", 0.497, 0.2427, 0.9929], ["Te", "4a", 0.3554, 0.3986, 0.0976], ["Te", "4a", 0.3602, 0.233, 0.6262], ["Te", "4a", 0.4034, 0.08, 0.1295]], "relaxed_in": "r²SCAN+rVV10", "starting_structure": "a calculated one from the Alexandria database"}, "ground_state": {"method": "r²SCAN+rVV10", "program": "our DFT code", "energy_above_hull_meV_per_atom": 45, "magnetic_order": "none"}, "notes_on_the_results": {"notes": ["Aligned by the mean electrostatic potential, HSE06's valence-band top lies 0.28 eV below r²SCAN+rVV10's, and its conduction-band bottom 0.11 eV above r²SCAN+rVV10's, whose gap is 2.37 eV with the supercell's settings. These values leave out spin–orbit coupling, which narrows the ground state's gap by 0.26 eV. Unless it is said below, a deep level stays put while those edges move, so its depth changes by that edge's shift.", "At a charge of +1, it has 2 Be at 2.59 to 2.63 Å and 2 Mg at 2.88 to 2.92 Å, where Te had 2 Be at 2.44 Å and 2 Mg at 2.74 to 2.76 Å. At a charge of 0, with one unpaired electron and 50% of the atoms' spin on one Be, it has 1 Be at 2.51 Å and 2 Mg at 2.81 to 2.85 Å, where Te had 2 Be at 2.44 Å and 2 Mg at 2.74 to 2.76 Å (of which 1 Be is now 3.63 Å away), and one Be atom has moved 1.1 Å away from the defect's site. At a charge of −1, it has 1 Be at 2.51 Å and 2 Mg at 2.80 to 2.85 Å, where Te had 2 Be at 2.44 Å and 2 Mg at 2.74 to 2.76 Å (of which 1 Be is now 3.82 Å away), and one Be atom has moved 1.3 Å away from the defect's site.", "These energies put the crystal 45 meV per atom above its competing phases of other formulas, so it is taken as level with them, which narrows the chemical potentials' range or fixes them.", "At a charge of 0 the defect can capture a hole from the valence-band top, which frees 2.33 eV. The atoms then move, by 4.9 amu^½ Å in mass-weighted distance, and give 0.83 eV to phonons, so the emission peaks at 1.50 eV. Of that relaxation, 0.03 eV is the correction for the cell's size, mostly for the ions' polarisation beyond it. The motion and its forces are only those within the cell. By the forces that set off that motion, the phonons' mean energy is 29 meV, and so the Huang–Rhys factor is 28. That makes the band 0.37 eV wide at half its height in the cold, and 0.51 eV at 300 K. The two states' parabolas cross 0.67 eV up, which is the classical barrier to capture without light. Any error in HSE06's gap passes into these energies. Stiff modes rule the phonons' mean energy, so the Huang–Rhys factor is a lower bound. In our tests in GaN, this method's emission peaks were 0.15 to 0.9 eV too low.", "I₂ is taken as no richer than at 1000 K and 1 bar, and all else is at 0 K. With the Fermi level less than 0.28 eV above the valence-band top its energy is below zero, so it would form until it had pushed the Fermi level back.", "The charge 0 is stable by only 0.06 eV, which is within this method's error, so it may not be stable at all. Only the nearest neighbours are listed, so longer bonds may be left out. HSE06 often makes so wide a gap too narrow, by a few tenths of an eV or, in the widest, by over 2 eV, so levels may lie further from one edge or both than is given, and one just inside the true gap may be missed. The edges' error also passes into the formation energies of charged states, and of those with a shallow or localised carrier."], "on_the_method": {"known_error": "Twenty donors' levels were 0.15 eV from measured ones on average, but the seven deeper than 0.1 eV were 0.4 off and the worst 1.4; formation energies were 0.5 eV off for Schottky and Frenkel pairs, nearly all in halides, and a like calculation of neutral oxygen vacancies was 0.8 eV off."}}, "run_times": {"this_property": ["Our DFT code, r²SCAN single point, 2 runs (12 atoms): 15 s (36 k-points) and 30 s (135 k-points) on 4 vCPUs (AMD EPYC).", "Our DFT code, r²SCAN single point with band energies (12 atoms, 36 k-points, bands at 79 k-points): 15 s on 16 vCPUs (AMD EPYC).", "Our DFT code, r²SCAN single point with band energies, 2 runs (12 atoms, 36 k-points): 17 s (bands at 8 k-points) and 21 s (bands at 20 k-points) on 4 vCPUs (AMD EPYC).", "Our DFT code, HSE06 single point with band energies (12 atoms, 36 k-points, bands at 1 k-point): 4.2 min on 16 vCPUs (Intel Xeon).", "Our DFT code, r²SCAN single point with band energies (12 atoms, 4×4×4 k-mesh, bands at 4 k-points): 16 s on 4 vCPUs (Intel Xeon 6975P-C).", "Our DFT code, r²SCAN DFPT Γ-point phonons, permittivity and Born charges with their ground state (12 atoms, 60 k-points, further k-points of its own for the field's response): 6.7 min on 4 vCPUs (Intel Xeon Platinum 8488C).", "pydefect, finite-size charge corrections, 15 runs: 1 to 2 s each on 4 vCPUs (AMD EPYC), summing to 29 s.", "Its runs, timed or not, include those on the perfect crystal, and any on an element, but not those behind its hull of competing phases."]}}